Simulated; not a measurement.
{"material": "Tl on α-Ga₂O₃(11-20)", "family": "contacts to zinc oxide and gallium oxide", "design": {"semiconductor": "alpha-Ga2O3", "face": "(11-20)", "contact": "Tl"}, "name": "Tl on α-Ga₂O₃(11-20)", "semiconductor": "alpha-Ga2O3", "semiconductor_face": "(11-20)", "contact": "Tl", "contact_structure": "hcp", "contact_space_group": "P6_3/mmc", "spin": "none, so any magnetic order is left out", "terminating_element": null, "segregated_element": null, "method": "Periodic cells of alternating semiconductor and contact, each with two interfaces and its own orientation of the contact, which takes the strain. The learned potential PET-MAD chose each cell's endings and arrangement. Our DFT code then relaxed all but the semiconductor's middle in r²SCAN (PAW, 480 eV). A barrier joins r²SCAN's Fermi level to the bulk's HSE06 band edges through the electrostatic potential in that middle, with spin–orbit coupling in the valence edge. It and the interface energy are means of the cell's two interfaces. The interface energy is against the bulk semiconductor and the strained contact, whose strain energy is the learned potential's, at the chemical potentials given, which are in the middle of any range that is left free, and against the pure element for any added atoms. That with no reservoir has each cell at the potentials that favour it least, of those that the two crystals allow. A relaxation has settled once its forces are under 0.12 eV/Å and the next step promises under 0.03 eV, or once they are under 0.35 eV/Å and two steps have gained under 0.03 eV.", "check_against_measurements": {"summary": "This method failed its comparison with measurements on such contacts. Against published electron barriers of 28 contacts on ZnO and β-Ga₂O₃, it was 0.57 eV off (root mean square), and 0.28 eV too low on average. The difference between two contacts was 0.75 eV off, which is worse than the 0.25 eV of predicting none, as it makes barriers vary with the metal far more than measured ones do. Compounds and interface energies are unchecked. That comparison came before the search was made to favour stoichiometric faces, and a rerun of most of its cases was still worse than predicting none. The calculated gaps of ZnO and β-Ga₂O₃ are only 2.50 and 4.19 eV, against a measured 3.35 (as quoted in Allen's thesis, University of Canterbury, 2008) and 4.88 (as quoted by Mock et al., Physical Review B 96, 245205, 2017), so hole barriers are probably too low. So these values are this method's, and aren't known to be a real contact's.", "properties": {}}, "notes": ["with one cell, the barrier is that of the arrangement found, and another search could give a different one", "every interface is clean and at 0 K; the search lets the outer 3 to 4 Å of each crystal mix, which for a reactive metal can take up most or all of the contact, as that may be only 11 Å thick", "the search is short and can miss the lowest arrangement, and the barriers have no image lowering or band bending", "the k-mesh is shifted to leave out the zone's centre, so states at a band's very edge aren't sampled; a negative barrier means that the Fermi level lies in the band, and its size is rough", "VASP supplied the band edges' small steps from the k-mesh to the true extrema, and the spin–orbit shift", "in choosing the cells, any more or less O than a stoichiometric face has was priced at whichever end of the semiconductor's range of chemical potentials favours it least"], "caution": "Some of these results are doubtful; see the notes after them.", "electron_barrier_eV": 1.77, "hole_barrier_eV": 2.86, "hse06_band_gap_eV": 4.62, "interface_energy_J_per_m2": 1.41, "interface_energy_with_no_reservoir_J_per_m2": 1.41, "values_are": "means over the cells", "cells_without_a_result": 0, "barrier_standard_error_eV": 0.27, "barrier_standard_error_is": "from the 0.27 eV by which such a contact's cells usually scatter", "chemical_potentials_against_the_elements_eV": {"Ga": -2.59, "O": -1.72, "Tl": 0.0}, "cells": [{"contact_face": "(10-10)", "contact_strains_percent": [5.2, -6.6], "area_angstrom2": 38.7, "formula": "Ga32O48Tl18", "electron_barrier_eV": 1.77, "hole_barrier_eV": 2.86, "interface_energy_J_per_m2": 1.41, "depth_of_the_deepest_atom_whose_bonding_differs_from_the_bulks_angstrom": 3.6, "k_mesh": [6, 4, 1], "largest_force_eV_per_angstrom": 0.077, "relaxation_settled": true, "thickest_mixed_layer_angstrom": 0.0, "contact_atoms": 18, "contact_atoms_over_3.6_angstrom_from_the_semiconductors": 10, "structure_from_the_learned_potential": {"lattice_angstrom": [[5.325, 0.0, 0.0], [0.659, 7.264, 0.0], [-0.513, 0.366, 34.776]], "species": ["Tl", "Tl", "Tl", "Tl", "Tl", "Tl", "Ga", "Ga", "O", "O", "O", "O", "O", "O", "Ga", "Ga", "Ga", "Ga", "O", "O", "O", "O", "O", "O", "Ga", "Ga", "Ga", "Ga", "O", "O", "O", "O", "O", "O", "Ga", "Ga", "Ga", "Ga", "O", "O", "O", "O", "O", "O", "Ga", "Ga", "Ga", "Ga", "O", "O", "O", "O", "O", "O", "Ga", "Ga", "Ga", "Ga", "O", "O", "O", "O", "O", "O", "Ga", "Ga", "Ga", "Ga", "O", "O", "O", "O", "O", "O", "Ga", "Ga", "Ga", "Ga", "O", "O", "O", "O", "O", "O", "Ga", "Ga", "Tl", "Tl", "Tl", "Tl", "Tl", "Tl", "Tl", "Tl", "Tl", "Tl", "Tl", "Tl"], "cartesian_positions_angstrom": [[2.222, 6.748, -12.892], [1.925, 3.096, -12.838], [4.758, 4.657, -11.375], [4.172, 0.931, -11.362], [2.086, 6.262, -9.598], [1.891, 2.714, -9.24], [4.696, 4.592, -8.528], [4.48, 1.046, -8.538], [0.931, 0.708, -8.112], [4.624, 2.844, -7.956], [3.163, 5.355, -7.786], [5.749, 5.433, -7.237], [3.512, 0.655, -6.993], [2.102, 2.916, -6.914], [1.566, 1.076, -6.325], [1.904, 4.717, -6.291], [4.297, 6.192, -6.194], [3.924, 2.607, -6.146], [3.843, 4.373, -5.449], [2.399, 6.565, -5.53], [5.451, 1.812, -5.28], [2.811, 1.788, -4.706], [1.192, 4.354, -4.511], [5.099, 6.553, -4.496], [1.357, 2.582, -3.738], [4.298, 1.05, -3.738], [4.627, 4.682, -3.738], [1.687, 6.214, -3.738], [0.873, 0.713, -2.982], [4.781, 2.919, -2.982], [3.157, 5.448, -2.76], [5.819, 5.448, -2.225], [3.536, 0.713, -2.003], [2.119, 2.919, -2.003], [4.349, 6.214, -1.246], [1.965, 4.682, -1.246], [1.635, 1.05, -1.246], [4.019, 2.582, -1.246], [3.865, 4.345, -0.489], [2.449, 6.551, -0.489], [5.49, 1.816, -0.267], [2.827, 1.816, 0.267], [1.203, 4.345, 0.489], [5.111, 6.551, 0.489], [1.357, 2.582, 1.246], [4.298, 1.05, 1.246], [4.627, 4.682, 1.246], [1.687, 6.214, 1.246], [0.873, 0.713, 2.003], [4.781, 2.919, 2.003], [3.157, 5.448, 2.225], [0.494, 5.448, 2.76], [3.536, 0.713, 2.982], [2.119, 2.919, 2.982], [4.349, 6.214, 3.738], [1.965, 4.682, 3.738], [1.635, 1.05, 3.738], [4.019, 2.582, 3.738], [3.869, 4.344, 4.49], [2.454, 6.55, 4.507], [5.491, 1.814, 4.721], [2.83, 1.822, 5.258], [1.21, 4.338, 5.489], [5.125, 6.541, 5.481], [4.319, 1.052, 6.203], [4.643, 4.666, 6.212], [1.374, 2.577, 6.258], [1.698, 6.216, 6.252], [4.787, 2.917, 6.986], [0.882, 0.724, 7.012], [3.165, 5.412, 7.194], [5.809, 5.438, 7.775], [3.54, 0.742, 7.932], [2.089, 2.928, 8.035], [4.28, 6.239, 8.623], [3.993, 2.549, 8.683], [1.6, 1.082, 8.795], [1.926, 4.706, 8.823], [2.46, 6.544, 9.401], [3.868, 4.276, 9.48], [5.442, 1.795, 9.74], [2.858, 1.715, 10.289], [4.969, 6.465, 10.444], [1.295, 4.345, 10.608], [4.39, 0.946, 11.023], [4.842, 4.666, 11.014], [2.243, 6.375, 11.732], [1.824, 2.672, 12.115], [4.492, 4.337, 13.797], [4.435, 0.785, 13.86], [1.921, 5.723, 15.282], [1.702, 2.095, 15.42], [4.635, 7.04, 16.926], [4.365, 3.456, 16.896], [1.984, 8.193, 18.634], [1.688, 4.565, 18.602], [4.02, 2.158, 20.283], [4.352, 5.767, 20.258]]}, "structure_relaxed_in_r2scan": {"lattice_angstrom": [[5.325, 0.0, 0.0], [0.659, 7.264, 0.0], [-0.573, 0.27, 34.573]], "species": ["Tl", "Tl", "Tl", "Tl", "Tl", "Tl", "Ga", "Ga", "O", "O", "O", "O", "O", "O", "Ga", "Ga", "Ga", "Ga", "O", "O", "O", "O", "O", "O", "Ga", "Ga", "Ga", "Ga", "O", "O", "O", "O", "O", "O", "Ga", "Ga", "Ga", "Ga", "O", "O", "O", "O", "O", "O", "Ga", "Ga", "Ga", "Ga", "O", "O", "O", "O", "O", "O", "Ga", "Ga", "Ga", "Ga", "O", "O", "O", "O", "O", "O", "Ga", "Ga", "Ga", "Ga", "O", "O", "O", "O", "O", "O", "Ga", "Ga", "Ga", "Ga", "O", "O", "O", "O", "O", "O", "Ga", "Ga", "Tl", "Tl", "Tl", "Tl", "Tl", "Tl", "Tl", "Tl", "Tl", "Tl", "Tl", "Tl"], "cartesian_positions_angstrom": [[2.229, 6.891, -12.774], [1.962, 3.256, -12.844], [4.743, 4.721, -11.314], [4.242, 1.11, -11.386], [2.097, 6.257, -9.58], [1.882, 2.713, -9.242], [4.689, 4.576, -8.532], [4.478, 1.033, -8.552], [0.932, 0.7, -8.103], [4.617, 2.831, -7.95], [3.167, 5.354, -7.772], [5.745, 5.417, -7.236], [3.515, 0.651, -6.991], [2.099, 2.911, -6.906], [1.566, 1.07, -6.321], [1.901, 4.712, -6.284], [4.294, 6.184, -6.195], [3.921, 2.596, -6.148], [3.84, 4.364, -5.443], [2.395, 6.56, -5.523], [5.451, 1.809, -5.274], [2.81, 1.786, -4.699], [1.191, 4.351, -4.505], [5.098, 6.551, -4.494], [1.357, 2.582, -3.738], [4.298, 1.05, -3.738], [4.627, 4.682, -3.738], [1.687, 6.214, -3.738], [0.873, 0.713, -2.982], [4.781, 2.919, -2.982], [3.157, 5.448, -2.76], [5.819, 5.448, -2.225], [3.536, 0.713, -2.003], [2.119, 2.919, -2.003], [4.349, 6.214, -1.246], [1.965, 4.682, -1.246], [1.635, 1.05, -1.246], [4.019, 2.582, -1.246], [3.865, 4.345, -0.489], [2.449, 6.551, -0.489], [5.49, 1.816, -0.267], [2.827, 1.816, 0.267], [1.203, 4.345, 0.489], [5.111, 6.551, 0.489], [1.357, 2.582, 1.246], [4.298, 1.05, 1.246], [4.627, 4.682, 1.246], [1.687, 6.214, 1.246], [0.873, 0.713, 2.003], [4.781, 2.919, 2.003], [3.157, 5.448, 2.225], [0.494, 5.448, 2.76], [3.536, 0.713, 2.982], [2.119, 2.919, 2.982], [4.349, 6.214, 3.738], [1.965, 4.682, 3.738], [1.635, 1.05, 3.738], [4.019, 2.582, 3.738], [3.871, 4.345, 4.489], [2.454, 6.552, 4.504], [5.492, 1.818, 4.716], [2.83, 1.824, 5.255], [1.212, 4.339, 5.484], [5.125, 6.546, 5.476], [4.322, 1.057, 6.204], [4.646, 4.67, 6.216], [1.375, 2.58, 6.259], [1.698, 6.217, 6.25], [4.79, 2.921, 6.988], [0.883, 0.727, 7.007], [3.168, 5.419, 7.192], [5.816, 5.448, 7.767], [3.539, 0.745, 7.926], [2.092, 2.932, 8.031], [4.288, 6.246, 8.628], [3.995, 2.55, 8.693], [1.601, 1.09, 8.791], [1.936, 4.714, 8.815], [2.469, 6.554, 9.401], [3.882, 4.289, 9.477], [5.444, 1.794, 9.74], [2.871, 1.731, 10.285], [4.984, 6.484, 10.435], [1.309, 4.354, 10.596], [4.396, 0.962, 11.055], [4.856, 4.69, 11.017], [2.265, 6.365, 11.736], [1.778, 2.638, 12.092], [4.53, 4.231, 13.766], [4.34, 0.665, 13.865], [1.919, 5.707, 15.276], [1.714, 2.009, 15.382], [4.61, 6.99, 16.911], [4.369, 3.417, 16.759], [1.982, 8.123, 18.58], [1.66, 4.544, 18.496], [4.001, 2.233, 20.087], [4.323, 5.835, 20.273]]}}], "notes_on_the_results": {"notes": ["in cell 1 the thin contact has sheared, changed its structure or lost its order, as most atoms in its middle have left its crystal's sites, and the interface energy includes what that gained"]}, "run_times": ["structure search with the learned potential PET-MAD (98 atoms): 404 s on 16 vCPUs (AMD EPYC).", "r²SCAN relaxation in our DFT code (98 atoms): 147 s on 16 vCPUs (Intel Xeon).", "r²SCAN single point in our DFT code (98 atoms): 328 s on 16 vCPUs (Intel Xeon)."]}